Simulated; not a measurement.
{"formula": "Ti4O7", "space_group": "P1", "property": "electric field gradients and quadrupole couplings", "method": {"name": "r²SCAN+U (U = 1.4 eV on Ti)", "program": "dft", "known_error": "In our tests on 74 crystals, none a known magnet or with a U, 83 quadrupole couplings lay typically 10% from the measured ones, but small ones can be far off, and in four salts with nearly degenerate d orbitals Fe's Mössbauer splittings were mostly 1.6 to 3 times too large."}, "notes": ["The gradients are for atoms at rest. Vzz is the tensor's principal value of largest size. A coupling is the size of eQVzz/h, for the isotope's tabulated quadrupole moment Q (Stone, IAEA, INDC(NDS)-0833, 2021). A site's number counts its element's sites in the structure's order.", "The gradients are those of the magnetic state, whose order, uneven filling of the orbitals or slight distortion can give a site a gradient or an asymmetry that the structure's symmetry forbids. Where it makes a site's atoms differ, the largest is given. An NQR line leaves out the hyperfine field of that order, which would split it.", "The remaining notes are on the crystal's structure and ground state.", "r²SCAN+U can choose the wrong magnetic order, or give one to a crystal that really has none.", "A U can give moments to a compound with one d electron that really has none, as it does the metal SrVO₃, and VO₂, whose ions really pair.", "With a U, an order of the d orbitals can distort a crystal far more than it really does."], "caution": "Some of these results are doubtful; see the notes after them.", "values": {"sites": {"Ti1": {"Vzz_1e21_V_per_m2": 1.47, "asymmetry": 0.54, "Vzz_axis": "at 63° to its shortest bond (to O)", "isotope": "49Ti", "quadrupole_coupling_size_MHz": 8.81, "highest_NQR_line_MHz": 1.83}, "Ti2": {"Vzz_1e21_V_per_m2": 1.94, "asymmetry": 0.9, "Vzz_axis": "at 72° to its shortest bond (to O)", "isotope": "49Ti", "quadrupole_coupling_size_MHz": 11.6, "highest_NQR_line_MHz": 2.26}, "Ti3": {"Vzz_1e21_V_per_m2": -3.67, "asymmetry": 0.25, "Vzz_axis": "at 20° to its shortest bond (to O)", "isotope": "49Ti", "quadrupole_coupling_size_MHz": 21.9, "highest_NQR_line_MHz": 4.66}, "Ti4": {"Vzz_1e21_V_per_m2": 3.35, "asymmetry": 0.42, "Vzz_axis": "at 24° to its shortest bond (to O)", "isotope": "49Ti", "quadrupole_coupling_size_MHz": 20.0, "highest_NQR_line_MHz": 4.21}, "Ti5": {"Vzz_1e21_V_per_m2": 5.03, "asymmetry": 0.16, "Vzz_axis": "at 16° to its shortest bond (to O)", "isotope": "49Ti", "quadrupole_coupling_size_MHz": 30.0, "highest_NQR_line_MHz": 6.42}, "Ti6": {"Vzz_1e21_V_per_m2": 3.57, "asymmetry": 0.64, "Vzz_axis": "at 19° to its shortest bond (to O)", "isotope": "49Ti", "quadrupole_coupling_size_MHz": 21.3, "highest_NQR_line_MHz": 4.37}, "Ti7": {"Vzz_1e21_V_per_m2": -3.13, "asymmetry": 0.55, "Vzz_axis": "towards a neighbouring O", "isotope": "49Ti", "quadrupole_coupling_size_MHz": 18.7, "highest_NQR_line_MHz": 3.87}, "Ti8": {"Vzz_1e21_V_per_m2": -2.48, "asymmetry": 0.86, "Vzz_axis": "at 34° to its shortest bond (to O)", "isotope": "49Ti", "quadrupole_coupling_size_MHz": 14.8, "highest_NQR_line_MHz": 2.92}, "Ti9": {"Vzz_1e21_V_per_m2": 2.87, "asymmetry": 0.74, "Vzz_axis": "at 80° to its shortest bond (to O)", "isotope": "49Ti", "quadrupole_coupling_size_MHz": 17.2, "highest_NQR_line_MHz": 3.46}, "Ti10": {"Vzz_1e21_V_per_m2": 6.36, "asymmetry": 0.29, "Vzz_axis": "at 17° to its shortest bond (to O)", "isotope": "49Ti", "quadrupole_coupling_size_MHz": 38.0, "highest_NQR_line_MHz": 8.07}, "Ti11": {"Vzz_1e21_V_per_m2": 5.8, "asymmetry": 0.24, "Vzz_axis": "at 15° to its shortest bond (to O)", "isotope": "49Ti", "quadrupole_coupling_size_MHz": 34.6, "highest_NQR_line_MHz": 7.38}, "Ti12": {"Vzz_1e21_V_per_m2": 1.4, "asymmetry": 0.52, "Vzz_axis": "at 30° to its shortest bond (to O)", "isotope": "49Ti", "quadrupole_coupling_size_MHz": 8.34, "highest_NQR_line_MHz": 1.74}, "Ti13": {"Vzz_1e21_V_per_m2": 3.73, "asymmetry": 0.15, "Vzz_axis": "at 15° to its shortest bond (to O)", "isotope": "49Ti", "quadrupole_coupling_size_MHz": 22.3, "highest_NQR_line_MHz": 4.76}, "Ti14": {"Vzz_1e21_V_per_m2": 2.24, "asymmetry": 0.79, "Vzz_axis": "at 77° to its shortest bond (to O)", "isotope": "49Ti", "quadrupole_coupling_size_MHz": 13.4, "highest_NQR_line_MHz": 2.67}, "Ti15": {"Vzz_1e21_V_per_m2": 5.6, "asymmetry": 0.33, "Vzz_axis": "at 35° to its shortest bond (to O)", "isotope": "49Ti", "quadrupole_coupling_size_MHz": 33.5, "highest_NQR_line_MHz": 7.09}, "Ti16": {"Vzz_1e21_V_per_m2": 7.42, "asymmetry": 0.16, "Vzz_axis": "at 19° to its shortest bond (to O)", "isotope": "49Ti", "quadrupole_coupling_size_MHz": 44.3, "highest_NQR_line_MHz": 9.47}, "O1": {"Vzz_1e21_V_per_m2": -2.88, "asymmetry": 0.58, "isotope": "17O", "quadrupole_coupling_size_MHz": 1.78, "highest_NQR_line_MHz": 0.505}, "O2": {"Vzz_1e21_V_per_m2": -2.64, "asymmetry": 0.44, "isotope": "17O", "quadrupole_coupling_size_MHz": 1.64, "highest_NQR_line_MHz": 0.474}, "O3": {"Vzz_1e21_V_per_m2": -2.3, "asymmetry": 0.85, "isotope": "17O", "quadrupole_coupling_size_MHz": 1.42, "highest_NQR_line_MHz": 0.385}, "O4": {"Vzz_1e21_V_per_m2": -2.81, "asymmetry": 0.42, "isotope": "17O", "quadrupole_coupling_size_MHz": 1.74, "highest_NQR_line_MHz": 0.505}, "O5": {"Vzz_1e21_V_per_m2": 2.65, "asymmetry": 0.68, "isotope": "17O", "quadrupole_coupling_size_MHz": 1.64, "highest_NQR_line_MHz": 0.458}, "O6": {"Vzz_1e21_V_per_m2": 2.57, "asymmetry": 0.9, "isotope": "17O", "quadrupole_coupling_size_MHz": 1.59, "highest_NQR_line_MHz": 0.429}, "O7": {"Vzz_1e21_V_per_m2": 2.51, "asymmetry": 0.84, "isotope": "17O", "quadrupole_coupling_size_MHz": 1.55, "highest_NQR_line_MHz": 0.422}, "O8": {"Vzz_1e21_V_per_m2": 2.53, "asymmetry": 0.68, "isotope": "17O", "quadrupole_coupling_size_MHz": 1.56, "highest_NQR_line_MHz": 0.436}, "O9": {"Vzz_1e21_V_per_m2": -2.3, "asymmetry": 0.7, "isotope": "17O", "quadrupole_coupling_size_MHz": 1.43, "highest_NQR_line_MHz": 0.396}, "O10": {"Vzz_1e21_V_per_m2": -2.68, "asymmetry": 0.7, "isotope": "17O", "quadrupole_coupling_size_MHz": 1.66, "highest_NQR_line_MHz": 0.461}, "O11": {"Vzz_1e21_V_per_m2": -2.88, "asymmetry": 0.26, "isotope": "17O", "quadrupole_coupling_size_MHz": 1.78, "highest_NQR_line_MHz": 0.527}, "O12": {"Vzz_1e21_V_per_m2": -2.59, "asymmetry": 0.19, "isotope": "17O", "quadrupole_coupling_size_MHz": 1.61, "highest_NQR_line_MHz": 0.478}, "O13": {"Vzz_1e21_V_per_m2": 1.97, "asymmetry": 0.94, "isotope": "17O", "quadrupole_coupling_size_MHz": 1.22, "highest_NQR_line_MHz": 0.325}, "O14": {"Vzz_1e21_V_per_m2": -2.34, "asymmetry": 0.76, "isotope": "17O", "quadrupole_coupling_size_MHz": 1.45, "highest_NQR_line_MHz": 0.399}, "O15": {"Vzz_1e21_V_per_m2": -2.23, "asymmetry": 0.34, "isotope": "17O", "quadrupole_coupling_size_MHz": 1.38, "highest_NQR_line_MHz": 0.406}, "O16": {"Vzz_1e21_V_per_m2": -1.62, "asymmetry": 0.67, "isotope": "17O", "quadrupole_coupling_size_MHz": 1.0, "highest_NQR_line_MHz": 0.28}, "O17": {"Vzz_1e21_V_per_m2": -2.43, "asymmetry": 0.42, "isotope": "17O", "quadrupole_coupling_size_MHz": 1.51, "highest_NQR_line_MHz": 0.438}, "O18": {"Vzz_1e21_V_per_m2": -2.37, "asymmetry": 0.23, "isotope": "17O", "quadrupole_coupling_size_MHz": 1.47, "highest_NQR_line_MHz": 0.436}, "O19": {"Vzz_1e21_V_per_m2": -2.18, "asymmetry": 0.52, "isotope": "17O", "quadrupole_coupling_size_MHz": 1.35, "highest_NQR_line_MHz": 0.385}, "O20": {"Vzz_1e21_V_per_m2": -2.41, "asymmetry": 0.64, "isotope": "17O", "quadrupole_coupling_size_MHz": 1.49, "highest_NQR_line_MHz": 0.418}, "O21": {"Vzz_1e21_V_per_m2": -2.49, "asymmetry": 0.52, "isotope": "17O", "quadrupole_coupling_size_MHz": 1.54, "highest_NQR_line_MHz": 0.441}, "O22": {"Vzz_1e21_V_per_m2": -2.73, "asymmetry": 0.62, "isotope": "17O", "quadrupole_coupling_size_MHz": 1.69, "highest_NQR_line_MHz": 0.476}, "O23": {"Vzz_1e21_V_per_m2": -2.22, "asymmetry": 0.27, "isotope": "17O", "quadrupole_coupling_size_MHz": 1.38, "highest_NQR_line_MHz": 0.407}, "O24": {"Vzz_1e21_V_per_m2": -2.42, "asymmetry": 0.07, "isotope": "17O", "quadrupole_coupling_size_MHz": 1.5, "highest_NQR_line_MHz": 0.448}, "O25": {"Vzz_1e21_V_per_m2": -2.06, "asymmetry": 0.28, "isotope": "17O", "quadrupole_coupling_size_MHz": 1.27, "highest_NQR_line_MHz": 0.376}, "O26": {"Vzz_1e21_V_per_m2": -1.66, "asymmetry": 0.31, "isotope": "17O", "quadrupole_coupling_size_MHz": 1.03, "highest_NQR_line_MHz": 0.302}, "O27": {"Vzz_1e21_V_per_m2": 2.58, "asymmetry": 0.75, "isotope": "17O", "quadrupole_coupling_size_MHz": 1.6, "highest_NQR_line_MHz": 0.441}, "O28": {"Vzz_1e21_V_per_m2": -2.05, "asymmetry": 0.88, "isotope": "17O", "quadrupole_coupling_size_MHz": 1.27, "highest_NQR_line_MHz": 0.343}}}, "structure": {"cell": {"a": 5.661, "b": 7.13, "c": 12.527, "alpha": 94.59, "beta": 95.23, "gamma": 108.78}, "sites": [["Ti", "1a", 0, 0, 0], ["Ti", "1a", 0.0003, 0.5053, 0.5045], ["Ti", "1a", 0.014, 0.0053, 0.5047], ["Ti", "1a", 0.017, 0.5071, 0.0072], ["Ti", "1a", 0.3769, 0.3905, 0.4007], ["Ti", "1a", 0.3848, 0.8895, 0.9011], ["Ti", "1a", 0.3897, 0.8901, 0.4019], ["Ti", "1a", 0.3955, 0.3942, 0.9036], ["Ti", "1a", 0.475, 0.7848, 0.1389], ["Ti", "1a", 0.4785, 0.2968, 0.6395], ["Ti", "1a", 0.481, 0.7945, 0.6367], ["Ti", "1a", 0.482, 0.2801, 0.1382], ["Ti", "1a", 0.911, 0.5987, 0.2697], ["Ti", "1a", 0.9153, 0.5959, 0.7664], ["Ti", "1a", 0.9179, 0.1028, 0.774], ["Ti", "1a", 0.9216, 0.0996, 0.2678], ["O", "1a", 0.0156, 0.3893, 0.3458], ["O", "1a", 0.0254, 0.8812, 0.8465], ["O", "1a", 0.1057, 0.6492, 0.6449], ["O", "1a", 0.1174, 0.1462, 0.1417], ["O", "1a", 0.1652, 0.3014, 0.5352], ["O", "1a", 0.1823, 0.8084, 0.0395], ["O", "1a", 0.218, 0.5847, 0.8691], ["O", "1a", 0.2244, 0.0835, 0.3682], ["O", "1a", 0.2894, 0.246, 0.7664], ["O", "1a", 0.2906, 0.7438, 0.2628], ["O", "1a", 0.3626, 0.006, 0.5613], ["O", "1a", 0.3746, 0.5109, 0.0642], ["O", "1a", 0.3956, 0.6626, 0.477], ["O", "1a", 0.4086, 0.1676, 0.9814], ["O", "1a", 0.5405, 0.4318, 0.2763], ["O", "1a", 0.5635, 0.9524, 0.7847], ["O", "1a", 0.5844, 0.077, 0.1841], ["O", "1a", 0.607, 0.5942, 0.6935], ["O", "1a", 0.6665, 0.3852, 0.508], ["O", "1a", 0.6694, 0.878, 0.0082], ["O", "1a", 0.73, 0.5163, 0.9025], ["O", "1a", 0.7341, 0.0125, 0.4023], ["O", "1a", 0.7888, 0.8026, 0.2152], ["O", "1a", 0.8081, 0.3199, 0.7234], ["O", "1a", 0.8262, 0.4403, 0.1211], ["O", "1a", 0.848, 0.9603, 0.6203], ["O", "1a", 0.9877, 0.7378, 0.4309], ["O", "1a", 0.9971, 0.2342, 0.9312]], "relaxed_in": "r²SCAN+U (U = 1.4 eV on Ti)", "starting_structure": "a calculated one from the Alexandria database"}, "ground_state": {"method": "r²SCAN+U", "program": "dft", "energy_above_hull_meV_per_atom": 4, "magnetic_order": "ferrimagnetic", "kind_of_order_is_decided_in_this_method": false}, "notes_on_the_results": {"notes": ["Where the asymmetry is near 1, Vzz's sign and axis say little.", "The remaining notes are on the crystal's structure and ground state.", "The crystal's relaxation began in space group P-1 with 44 atoms in the primitive cell, and didn't keep that symmetry.", "Learned potentials relaxed some other structures of this formula and put them higher, and DFT didn't calculate them, so one may still be lower.", "Against the structure on which the magnetic orders were first compared, the lowest one's relaxation shifts atoms by up to 0.10 Å.", "The electrons with a U may settle in several states, and this is the lowest that a search found in this cell."]}, "run_times": {"this_property": ["r²SCAN+U single point with electric field gradients (44 atoms, 100 k-points, spin-polarised): 6.0 min on 16 vCPUs (AMD EPYC)."]}}